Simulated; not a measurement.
{"formula": "MgMnSi2O6", "space_group": "C2/c", "property": "electronic permittivity and Born charges", "method": {"name": "HSE06 perturbation theory, with the ions held, on the structure from r²SCAN+U (U = 1.7 eV on Mn), in its magnetic order", "program": "dft", "known_error": "In our tests of HSE06 on 15 magnetic insulators, beside four in which it gave no value or didn't finish, the electronic permittivity was typically 6% from the measured one, and no crystal's mean error was much over 10%, except in two compounds of Eu, whose values were 20 and 51% too high."}, "notes": ["The indices and the reflectance, at normal incidence, hold well below the gap and above the vibrations, and the polarisability is by Clausius and Mossotti's relation. A single permittivity is a mean over directions, and the single index and the reflectance follow from the mean electronic permittivity. The principal indices are listed lowest first, and the birefringence is their spread.", "Tensors have x along a and y in the plane of a and b, and a Born tensor is that of the atom at its site's listed position, with a row for each direction of the field. An element's sites are numbered in the structure's order.", "The structure's stability wasn't tested in HSE06.", "The remaining notes are on the crystal's structure and ground state.", "In our tests on oxides of divalent Mn or Ni, the gap in r²SCAN with a U was mostly too narrow, by up to 1.8 eV.", "r²SCAN+U can choose the wrong magnetic order, or give one to a crystal that really has none."], "values": {"electronic_permittivity": 2.79, "refractive_index": 1.67, "principal_refractive_indices": [1.666, 1.668, 1.675], "birefringence": 0.008, "reflectance_below_the_gap": 0.063, "electronic_polarisability_Å3_per_formula_unit": 10.2, "electronic_permittivity_tensor": [[2.78, 0, 0], [0, 2.78, 0], [0, 0, 2.8]], "born_charges_e": [{"site": "Mg", "mean": 2.09, "tensor": [[2.03, 0, 0.15], [0, 2.15, 0], [0.14, 0, 2.1]]}, {"site": "Mn", "mean": 2.37, "tensor": [[2.31, 0, -0.07], [0, 2.43, 0], [-0.1, 0, 2.37]]}, {"site": "Si", "mean": 3.26, "tensor": [[3.25, 0.19, -0.06], [0.12, 3.1, 0.22], [-0.02, 0.33, 3.41]]}, {"site": "O1", "mean": -1.79, "tensor": [[-1.74, -0.65, 0], [-0.66, -2.11, -0.11], [-0.02, -0.09, -1.52]]}, {"site": "O2", "mean": -1.85, "tensor": [[-2.17, -0.07, -0.31], [-0.01, -1.55, 0.02], [-0.29, -0.02, -1.83]]}, {"site": "O3", "mean": -1.85, "tensor": [[-1.52, 0.49, 0.33], [0.43, -1.73, -0.64], [0.31, -0.64, -2.29]]}]}, "measured": ["Measured on MnMgSi2O6 (kanoite, P21/c): refractive index 1.717 (at 589 nm, middle principal value, natural, Mn1.02Mg0.88Fe0.10).", "Measured on MnMgSi2O6 (kanoite, P21/c): refractive index 1.728 (at 589 nm, greatest principal value, natural, Mn1.02Mg0.88Fe0.10).", "Measured on MnMgSi2O6 (kanoite, P21/c): refractive index 1.715 (at 589 nm, least principal value, natural, Mn1.02Mg0.88Fe0.10)."], "structure": {"cell": {"a": 10.208, "b": 8.99, "c": 5.394, "beta": 112.45}, "sites": [["Mg", "4e", 0, 0.2588, 0.25], ["Mn", "4e", 0, 0.8977, 0.25], ["Si", "8f", 0.2065, 0.4125, 0.6916], ["O", "8f", 0.1193, 0.2608, 0.6426], ["O", "8f", 0.1225, 0.0979, 0.1764], ["O", "8f", 0.1542, 0.5261, 0.8768]], "relaxed_in": "r²SCAN+U (U = 1.7 eV on Mn)", "starting_structure": "a calculated one from the Materials Project"}, "ground_state": {"method": "r²SCAN+U", "program": "dft", "energy_above_hull_meV_per_atom": 33, "magnetic_order": "antiferromagnetic"}, "notes_on_the_results": {"notes": ["The remaining notes are on the crystal's structure and ground state.", "The crystal lies 33 meV per atom above another structure of this formula, one from the Materials Project in space group Pbca."]}, "run_times": {"this_property": ["HSE06 single point (20 atoms, 12 k-points, spin-polarised): 43 s on 16 vCPUs (Intel Xeon).", "HSE06 DFPT permittivity and Born charges with their ground state (20 atoms, 12 k-points, further k-points of its own for the field's response, spin-polarised): 7.5 min on 16 vCPUs (Intel Xeon).", "Together these used 2.2 vCPU-hours."]}}